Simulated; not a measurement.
{"formula": "PdPtAuZn", "space_group": "F-43m", "property": "optical response and colour of a metal", "method": {"name": "r²SCAN", "program": "dft", "known_error": "In our tests on 21 metals, its reflectance near 633 nm missed the measured one by 4 percentage points in the median, but by 19 to 28 in copper, TiN and AuAl₂, and in an earlier test by 38 in VN."}, "notes": ["The spectrum is that of independent particles, without local fields or spin–orbit coupling. The free electrons' damping isn't calculated, but taken as 0.1 eV. The transitions between bands are smeared by 0.1 eV, and their lifetimes, which would smooth peaks and dips, are left out.", "A reflectance is a flat surface's at normal incidence, and the colour is that of its mirror reflection in daylight. They and ε are means over polarisations. The film is free-standing and has that mean ε, and the sunlight is AM1.5G. The sphere is far smaller than the wavelength, and a value for a range is a mean over photon energy.", "r²SCAN puts the filled d bands of Au too high, so any transitions from them begin too low, in a true metal by some tenths of an eV.", "The lowest plasmon is taken as the first energy at which ε₁ rises through zero with an ε₂ under 2, or under 5 if that zero is sharp."], "structure": {"cell": {"a": 6.264}, "sites": [["Pd", "4a", 0, 0, 0], ["Pt", "4b", 0.5, 0.5, 0.5], ["Au", "4c", 0.25, 0.25, 0.25], ["Zn", "4d", 0.75, 0.75, 0.75]], "relaxed_in": "r²SCAN", "starting_structure": "a calculated one from the Alexandria database"}, "values": {"unscreened_plasma_energy_of_free_electrons_eV": 5.89, "lowest_plasmon_eV": null, "interband_onset_eV": null, "reflectance_percent": {"450 nm": 55, "550 nm": 58, "633 nm": 58, "650 nm": 59}, "permittivity_at_633_nm": {"ε1": -5.2, "ε2": 18}, "interband_ε2": {"0.5 eV": 28, "0.75 eV": 29, "1 eV": 32, "1.25 eV": 29, "1.5 eV": 22, "2 eV": 17, "3 eV": 9.7, "5 eV": 6.0}, "plasmonic_quality_−ε1/ε2_at_633_nm": 0.3, "colour_CIELAB": {"L*": 81, "a*": -1, "b*": 3, "C*": 3}, "sunlight_absorbed_by_an_opaque_piece_percent": 36, "daylight_through_a_10_nm_film_percent": 26, "absorption_of_a_small_sphere_in_water_um2_per_um3": {"400 to 700 nm": 20, "700 to 1350 nm": 5.2}, "mean_interband_ε2_from_800_to_2500_nm": 29}, "ground_state": {"method": "r²SCAN", "program": "dft", "energy_above_hull_meV_per_atom": 88, "magnetic_order": "none"}, "notes_on_the_results": {"notes": ["The mean ε₁ first rises through zero at 4.28 eV, but with an ε₂ of 5.9 that is too damped to count as a plasmon. The mean ε has no plasmon up to 24 eV.", "Up to 8 eV, the mean ε₂ of the transitions between bands has a local peak of 33 at 1.0 eV. It is already over 1 at 0.3 eV, the lowest energy that is looked at, so no onset is given.", "The absorption of a small sphere of it in water has no strong, clear peak between 0.5 and 5 eV, but rises to 62 μm² per μm³ by 5 eV. The sphere's plasmon needs ε₁ near −3.5 and a small ε₂."]}, "run_times": {"this_property": ["r²SCAN single point with independent-particle optics (4 atoms, 1,024 k-points, 65 bands, k·p interpolation between the k-points): 18 s on 4 vCPUs (AMD EPYC)."]}}